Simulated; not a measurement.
{"material": "I4₁md NbP(001) on Fm-3m Yb(100)", "family": "joints between two conductors", "design": {"substrate": "Yb", "film": "NbP", "fit": 1}, "method": "One abrupt interface between two stoichiometric slabs in vacuum, at 0 K, with the film strained to the substrate. Indices are on the axes of each space group's standard setting. Each crystal was relaxed beforehand in r²SCAN+rVV10 in VASP. The learned potential PET-MAD ranked its faces and endings, and with D3 chose the arrangement, and but for magnetic metals and some other magnets set the film's thinning and inner displacements and each slab's far face, which DFT holds as they are. On earlier builds of our DFT code (PAW, 480 eV, dipole correction), r²SCAN+rVV10 first relaxed up to 6 Å on each side of the interface, and the same atoms of each slab alone, for up to three pairs of endings. The reported pair is the one that then had the highest work of separation less the cost of its two cuts, which is the potential's. The (001) of NbP is cut with its metal outermost. Wherever its bare slab's outer plane isn't yet wholly of P, the method starts that slab again with its outer bilayer slid and turned over, so that each Nb lies over an atom of P in the next bilayer, and each P over one of Nb. The film is then joined to the substrate again. PET-MAD, with D3, tries 48 placings of the two relaxed slabs as rigid bodies, and r²SCAN+rVV10 relaxes the best. That cell ends 0.91 J/m² below the first, so it's reported, and its positions from the learned potential are that placing's. In the reported joined cell, NbP's outer plane is wholly of P. The other bare slab is the search's own, and may not be its lowest.", "check_against_measurements": {"summary": "The works were compared with published values for 30 pairs. The 6 pairs of solid elements, whose values rest on estimated surface energies, were 0.27 J/m² off (root mean square), but the 24 of a metal on a carbide, nitride or boride, mostly measured as liquid drops and then raised by 28% (the median by which the solid metals' calculated surface energies exceed their liquids' measured surface tensions), were 1.3 J/m² too high on average, and their differences hardly beat predicting none (1.15 against 1.26 J/m²). The work functions of 41 faces, nearly all of elements, were 0.31 eV off, and 0.11 eV too low on average. Works between other compounds, and the distance, are unchecked. About a fifth of the library was added after this comparison: most of its magnets, ordered alloys and semimetals, every crystal of over 24 atoms, and those with Pr, Nd or a noble gas.", "properties": {"work of separation": {"bar": "missed, with an error in a change of 1.18 J/m², against a bar of 0.45 and 1.44 for predicting no change", "least_change_taken_as_resolved": "1.45 J/m²"}, "contact potential": {"bar": "missed, with an error in a change of 0.41 eV, against a bar of 0.30 and 0.82 for predicting no change", "least_change_taken_as_resolved": "0.45 eV"}}}, "warnings": ["Nothing tests how far the two crystals would react in time, or whether this interface could be grown. Other faces, endings or oxygen contents can give very different values."], "caution": "Some of these results are doubtful; see the notes after them.", "substrate": {"formula": "Yb", "space_group": "Fm-3m", "lattice_lengths_A": null, "face": "(100)", "cells_in_the_ending": 1, "outer_planes_before_relaxing": "Yb, Yb at 2.7 Å", "bare_work_function_eV": null}, "film": {"formula": "NbP", "space_group": "I4_1md", "lattice_lengths_A": null, "face": "(001)", "cells_in_the_ending": 1, "outer_planes_before_relaxing": "Nb, P at 0.9 Å, Nb at 2.8 Å", "on_the_relaxed_bare_face": "each element's outermost atom lies at a depth of 0.0 Å for P and 0.8 Å for Nb", "note": "The lattice lengths are the unstrained crystal's, and the bare levels the strained film's.", "bare_work_function_eV": 4.59}, "fit": null, "values": {"work_of_separation_J_per_m2": 2.09, "shortest_distance_across_A": 2.7, "contact_potential_eV": null}, "standard_errors": {}, "definitions": {"work_of_separation_J_per_m2": "The energy to part the interface into two relaxed slabs, with the film still strained.", "shortest_distance_across_A": "The shortest distance between an atom of the substrate and one of the film.", "contact_potential_eV": "The film's work function less the substrate's, on the bare faces that join."}, "search": ["the learned potential PET-MAD, with D3's dispersion, relaxed 32 placings, and has a work of separation of 2.27 J/m² for the first joined cell, against its own bare slabs", "NbP ends, before relaxing and in one cell of its face, in Nb, P at 0.9 Å, Nb at 2.8 Å", "the potential has no spin, and was given Ca in place of Yb"], "other_endings": [], "bonding": "shortest distance across 2.70 Å (P–Yb, the film's atom first); contacts within 1.17 times their covalent radii and 0.7 Å of both atoms' shortest: P–Yb 19.2 per nm² at 2.70–3.44 Å, Nb–Yb 7.0 per nm² at 3.03–3.18 Å", "structure": {"cell_A": [[7.565, 0.0, 0.0], [0.0, 7.565, 0.0], [0.0, 0.0, 38.4]], "symbols": "Yb Yb Yb Yb Yb Yb Yb Yb Yb Yb Yb Yb Yb Yb Yb Yb Yb Yb Yb Yb P Nb P Nb P Nb P Nb P Nb P Nb P Nb P Nb P Nb P Nb P Nb P Nb P Nb P Nb P Nb P Nb P Nb P Nb P Nb P Nb P Nb P Nb P Nb P Nb P Nb", "substrate_atoms": 20, "positions_from_the_learned_potential_A": [[7.56, 7.56, 6.72], [1.89, 1.89, 9.53], [0.0, 0.0, 12.38], [1.89, 1.89, 14.84], [0.0, 7.57, 17.28], [7.56, 3.77, 6.72], [1.89, 5.67, 9.53], [0.0, 3.78, 12.38], [1.89, 5.67, 14.84], [0.0, 3.78, 17.28], [3.78, 7.56, 6.72], [5.67, 1.89, 9.53], [3.78, 0.0, 12.38], [5.67, 1.89, 14.84], [3.78, 7.57, 17.28], [3.78, 3.77, 6.72], [5.67, 5.67, 9.53], [3.78, 3.78, 12.38], [5.67, 5.67, 14.84], [3.78, 3.78, 17.28], [2.38, 4.58, 31.68], [1.63, 2.31, 30.83], [3.9, 5.34, 28.9], [3.14, 3.07, 27.96], [3.14, 6.85, 26.08], [2.38, 4.59, 25.16], [1.62, 6.1, 23.27], [0.87, 3.83, 22.43], [3.89, 5.34, 19.74], [3.14, 3.07, 20.56], [3.9, 1.55, 31.68], [3.14, 6.85, 30.83], [5.41, 2.31, 28.9], [4.65, 0.04, 27.96], [4.65, 3.83, 26.08], [3.89, 1.56, 25.16], [3.14, 3.07, 23.27], [2.38, 0.8, 22.43], [2.38, 0.8, 19.74], [4.65, 0.05, 20.56], [6.92, 3.07, 31.68], [6.17, 0.8, 30.83], [0.87, 3.82, 28.9], [0.11, 1.56, 27.96], [0.11, 5.34, 26.08], [6.92, 3.07, 25.16], [6.16, 4.59, 23.27], [5.41, 2.32, 22.43], [5.41, 2.32, 19.74], [6.16, 4.59, 20.56], [0.87, 0.04, 31.68], [0.12, 5.34, 30.83], [2.38, 0.8, 28.9], [1.63, 6.1, 27.96], [1.62, 2.31, 26.08], [0.87, 0.05, 25.16], [0.11, 1.56, 23.27], [6.92, 6.85, 22.43], [0.87, 3.83, 19.74], [1.62, 6.1, 20.56], [5.41, 6.09, 31.68], [4.66, 3.82, 30.83], [6.92, 6.85, 28.9], [6.17, 4.58, 27.96], [6.16, 0.8, 26.08], [5.41, 6.1, 25.16], [4.65, 0.05, 23.27], [3.89, 5.34, 22.43], [6.92, 6.86, 19.74], [0.11, 1.56, 20.56]], "relaxed_positions_A": [[7.56, 7.56, 6.72], [1.89, 1.89, 9.53], [0.0, 0.0, 12.38], [1.9, 1.91, 14.79], [0.34, 8.13, 17.58], [7.56, 3.77, 6.72], [1.89, 5.67, 9.53], [0.0, 3.78, 12.38], [1.86, 5.69, 15.01], [-0.56, 4.34, 17.64], [3.78, 7.56, 6.72], [5.67, 1.89, 9.53], [3.78, 0.0, 12.38], [5.64, 1.97, 14.97], [4.1, 7.26, 17.64], [3.78, 3.77, 6.72], [5.67, 5.67, 9.53], [3.78, 3.78, 12.38], [5.63, 5.75, 14.79], [3.26, 3.46, 17.7], [2.45, 4.48, 31.71], [1.69, 2.21, 30.85], [3.96, 5.23, 28.92], [3.2, 2.97, 27.98], [3.2, 6.75, 26.1], [2.44, 4.48, 25.18], [1.68, 5.99, 23.27], [0.93, 3.73, 22.45], [3.99, 5.26, 19.72], [3.24, 2.94, 20.69], [3.96, 1.45, 31.71], [3.21, 6.75, 30.85], [5.48, 2.21, 28.92], [4.72, -0.06, 27.98], [4.71, 3.72, 26.1], [3.96, 1.46, 25.18], [3.19, 2.97, 23.31], [2.44, 0.69, 22.44], [2.42, 0.74, 19.65], [4.73, -0.03, 20.64], [6.99, 2.96, 31.71], [6.23, 0.69, 30.85], [0.94, 3.72, 28.92], [0.18, 1.45, 27.98], [0.18, 5.24, 26.1], [6.98, 2.97, 25.18], [6.22, 4.48, 23.3], [5.47, 2.21, 22.44], [5.49, 2.21, 19.52], [6.21, 4.44, 20.65], [0.94, -0.06, 31.71], [0.18, 5.23, 30.85], [2.45, 0.7, 28.92], [1.69, 5.99, 27.98], [1.69, 2.21, 26.1], [0.93, -0.06, 25.18], [0.18, 1.45, 23.29], [6.99, 6.75, 22.43], [1.01, 3.66, 19.74], [1.69, 5.98, 20.53], [5.48, 5.99, 31.71], [4.72, 3.72, 30.85], [6.99, 6.75, 28.92], [6.23, 4.48, 27.98], [6.23, 0.7, 26.1], [5.47, 5.99, 25.18], [4.72, -0.06, 23.3], [3.95, 5.25, 22.45], [6.92, 6.67, 19.66], [0.14, 1.44, 20.62]], "largest_force_eV_per_A": 0.067}, "notes_on_the_results": {"warnings": ["The joined cell has rearranged, moving an atom of Nb in NbP by 2.0 Å, and another search could end elsewhere.", "Alone, the slab of NbP has rearranged, moving an atom of Nb by 2.0 Å, much as in the joined cell. Its bare levels are that slab's, and the work is measured against it.", "The new slab is one more start, and not a search of the face's reconstructions, and the second joined cell is one more placing. A lower joined cell would have a higher work, and could have another line-up and dipole. The comparison with measurements had each search's own bare slabs and joined cell, so it doesn't test a work that is found this way."], "why_null": "Values of lattice_lengths_A, bare_work_function_eV, fit and contact_potential_eV that aren't known to be sound are left out."}, "run_times": ["structure search with the learned potential PET-MAD and D3 (70 atoms): 102 s on 16 vCPUs (AMD EPYC).", "r²SCAN+rVV10 relaxation of a slab in our DFT code, 2 runs (20 to 70 atoms): 188 to 988 s each on 16 vCPUs (AMD EPYC).", "r²SCAN+rVV10 single point of a slab in our DFT code, 2 runs (20 to 70 atoms): 86 to 359 s each on 16 vCPUs (AMD EPYC).", "r²SCAN+rVV10 relaxation of a slab in our DFT code (50 atoms): 106 s on 16 vCPUs (Intel Xeon).", "r²SCAN+rVV10 single point of a slab in our DFT code (50 atoms): 39 s on 16 vCPUs (Intel Xeon).", "r²SCAN+rVV10 single point of a slab in our DFT code, 5 runs (20 to 70 atoms): 23 to 96 s each on 8 vCPUs (AMD EPYC, Intel Xeon).", "r²SCAN+rVV10 relaxation of a slab in our DFT code, 2 runs (50 to 70 atoms): 49 to 135 s each on 8 vCPUs (AMD EPYC).", "search of a film's placings with the learned potential PET-MAD and D3 (70 atoms): 41 s on 16 vCPUs (AMD EPYC)."]}